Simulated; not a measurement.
{"formula": "C14H15N3OS", "space_group": "P2_1", "property": "spin–orbit splittings at the band edges", "method": {"name": "r²SCAN with spin–orbit coupling", "program": "dft", "known_error": "In our tests on 11 semiconductors with no atom heavier than tellurium, r²SCAN's split-off energies were typically 5% under the measured ones (in Carrier and Wei, arXiv:cond-mat/0403409), while its gaps are usually too narrow, and its spin splittings have had only one test against measurement (Sakano et al., arXiv:1205.3005)."}, "notes": ["The bands, and so the gap, were made self-consistent with spin–orbit coupling, with no atom moved.", "Coordinates of k are in the reciprocal axes of the conventional cell.", "The remaining notes are on the crystal's structure and ground state.", "In a crystal of molecules, the gap in r²SCAN+rVV10 was typically 35 to 45% narrower than by G₀W₀ in our tests."], "values": {"r²SCAN_gap_without_the_coupling_eV": 2.93, "r²SCAN_gap_with_the_coupling_eV": 2.93, "valence_top_at": "near k = (0.5, 0, −0.17)", "conduction_bottom_at": "Γ", "valence_spin_splitting_meV": 0, "valence_spin_splitting_coefficient_α_eV_Å": "under 0.05", "conduction_spin_splitting_meV": 0, "conduction_spin_splitting_coefficient_α_eV_Å": "under 0.05"}, "structure": {"cell": {"a": 6.243, "b": 7.314, "c": 13.79, "beta": 102.28}, "sites": [["C", "2a", 0.0276, 0, 0.2169], ["C", "2a", 0.0365, 0.8807, 0.3814], ["C", "2a", 0.032, 0.0067, 0.4687], ["C", "2a", 0.1428, 0.0539, 0.139], ["C", "2a", 0.2165, 0.1774, 0.9826], ["C", "2a", 0.2426, 0.9488, 0.6801], ["C", "2a", 0.3297, 0.5492, 0.2671], ["C", "2a", 0.3469, 0.007, 0.1244], ["C", "2a", 0.3541, 0.0285, 0.6114], ["C", "2a", 0.3551, 0.9213, 0.7765], ["C", "2a", 0.3666, 0.0332, 0.3536], ["C", "2a", 0.3649, 0.1515, 0.4449], ["C", "2a", 0.3889, 0.0779, 0.0352], ["C", "2a", 0.4252, 0.4723, 0.1951], ["H", "2a", 0.0465, 0.4382, 0.4782], ["H", "2a", 0.0673, 0.6276, 0.5587], ["H", "2a", 0.0713, 0.9115, 0.6595], ["H", "2a", 0.1291, 0.7565, 0.4076], ["H", "2a", 0.1289, 0.345, 0.6571], ["H", "2a", 0.1586, 0.5916, 0.2489], ["H", "2a", 0.2075, 0.2523, 0.9141], ["H", "2a", 0.2721, 0.8596, 0.8299], ["H", "2a", 0.282, 0.2808, 0.4202], ["H", "2a", 0.3314, 0.4512, 0.1205], ["H", "2a", 0.429, 0.1142, 0.2994], ["H", "2a", 0.4633, 0.9243, 0.1751], ["H", "2a", 0.4733, 0.9143, 0.3745], ["H", "2a", 0.4679, 0.6825, 0.5172], ["H", "2a", 0.4583, 0.5577, 0.9882], ["O", "2a", 0.1735, 0.4769, 0.8043], ["N", "2a", 0.1455, 0.9694, 0.3106], ["N", "2a", 0.253, 0.063, 0.5144], ["N", "2a", 0.4337, 0.5765, 0.3611], ["S", "2a", -0.001, 0.6819, 0.9593]], "relaxed_in": "r²SCAN+rVV10", "starting_structure": "a measured one from the Crystallography Open Database"}, "ground_state": {"method": "r²SCAN+rVV10", "program": "dft", "energy_above_hull_meV_per_atom": 205, "magnetic_order": "none"}, "notes_on_the_results": {"notes": ["Without the coupling, neither edge is a threefold level that lies clear of the other bands, so no split-off energy is given.", "Spins at the valence edge: the band's two branches lie within 1 meV of each other. Near the zone-boundary point k = (0.5, 0, 0) they have no splitting that is linear in k, or one with a coefficient under 0.05 eV Å.", "Spins at the conduction edge: the band's two branches lie within 1 meV of each other. Near Γ they have no splitting that is linear in k, or one with a coefficient under 0.05 eV Å."]}, "run_times": {"this_property": ["r²SCAN single point, 2 runs (68 atoms): 9 s (16 k-points) and 41 s (75 k-points) on 16 vCPUs.", "r²SCAN single point with band energies, 2 runs (68 atoms, 16 k-points): 23 s (bands at 16 k-points) and 79 s (bands at 56 k-points) on 16 vCPUs (Intel Xeon).", "r²SCAN+SOC single point with band energies (68 atoms, 16 k-points, with a search for the band edges over many further k-points): 98 s on 16 vCPUs (AMD EPYC).", "Together these used 67 vCPU-minutes."]}}